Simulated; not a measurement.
{"formula": "CuSi", "space_group": "Pnma", "property": "relaxed structure and formation energy", "method": {"name": "r²SCAN", "program": "dft", "known_error": "On alloys and other crystals with few anions or none in our tests, it missed measured formation enthalpies by 0.05 eV per atom and volumes by 1.5% on average. Its competing phases and elements may have used any of our builds. Put on one zero, their energies agreed within 0.13 meV per atom in nine of ten, but about one magnetic run in fifty ended in another state."}, "notes": ["A learned potential took the relaxation's first steps, and DFT finished it. No distortion of lower symmetry was looked for, except any that an order of spins or orbitals brings, so the crystal may be unstable against one.", "The hull is built from a list of measured and predicted phases of these elements, in the same method. Most of those were relaxed by a learned potential and then loosely by DFT, which in a few left the potential's cell as it was.", "In our tests the cohesive energies of 22 transition metals missed by 0.4 eV per atom on average, and a compound carries its elements' errors in proportion.", "The states at the Fermi level are averaged over about 0.1 eV.", "A label such as Cu1 counts that element's sites, in the structure's order.", "The formation energy is relative to fcc Cu and diamond Si."], "values": {"formation_energy_eV_per_atom": 0.076, "energy_above_hull_meV_per_atom": 127, "cohesive_energy_eV_per_atom": 4.21, "band_gap_eV": 0.0, "states_at_fermi_level_per_eV_per_atom": 0.13, "unenhanced_sommerfeld_coefficient_mJ_per_K2_per_mol_of_atoms": 0.31, "density_g_per_cm3": 5.62, "volume_Å3_per_atom": 13.55, "magnetic_order": "none", "dimensions_of_bonding": 3, "is_polar": false, "nearest_neighbours_Å": {"Si–Si": 2.38, "Cu–Si": 2.4}, "neighbours": {"Cu1": "5 Si at 2.44 to 2.55 Å and 6 Cu at 2.66 to 3.10 Å", "Cu2": "5 Si at 2.40 to 2.46 Å and 6 Cu at 2.66 to 3.10 Å", "Si1": "3 Si (1 at 2.38 and 2 at 2.47 Å) and 5 Cu at 2.44 to 2.55 Å", "Si2": "3 Si (1 at 2.38 and 2 at 2.47 Å) and 5 Cu at 2.40 to 2.50 Å"}, "lowest_mixture_of_other_formulas": [{"formula": "Cu4Si", "space_group": "P2_13", "share_of_atoms": 0.625, "formation_energy_eV_per_atom": -0.081, "structure_is_from": "our own calculations"}, {"formula": "Si", "share_of_atoms": 0.375}], "energy_above_that_mixture_meV_per_atom": 127}, "structure": {"cell": {"a": 8.791, "b": 4.21, "c": 5.857}, "sites": [["Cu", "4c", 0.0196, 0.25, 0.1354], ["Cu", "4c", 0.0575, 0.25, 0.609], ["Si", "4c", 0.3049, 0.25, 0.072], ["Si", "4c", 0.3279, 0.25, 0.667]], "relaxed_in": "r²SCAN", "before_relaxation": {"source": "a calculated one from the Alexandria database", "space_group": "Pnma", "cell": {"a": 8.94, "b": 4.221, "c": 5.88}, "sites": [["Cu", "4c", 0.0178, 0.25, 0.136], ["Cu", "4c", 0.059, 0.25, 0.6088], ["Si", "4c", 0.3039, 0.25, 0.0714], ["Si", "4c", 0.3284, 0.25, 0.6674]]}}, "notes_on_the_results": {"notes": ["Another structure of this formula, one built by analogy with a form of CuSn, in space group P6_3/mmc, lies 58 meV per atom above the crystal.", "No lower state came from starting with parallel spins.", "Its electrons could fill whole bands, but these overlap the next by at least 0.77 eV."]}, "run_times": {"relaxation_and_ground_state": ["The learned potential PET-MAD, first guess at the structure, which DFT may not use (16 atoms): 8 s on 4 vCPUs (AMD EPYC).", "r²SCAN single point, 2 runs (16 atoms): 14 s (140 k-points, light settings) and 16 s (48 k-points, spin-polarised) on 4 vCPUs (Intel Xeon).", "r²SCAN single point, 3 runs (16 atoms): from 8 s (140 k-points, spin-polarised, light settings) to 16 s (384 k-points) on 16 vCPUs (Intel Xeon), summing to 35 s.", "r²SCAN relaxation, 2 runs (16 atoms): 11 s (180 k-points, 7 steps) and 24 s (384 k-points, 5 steps) on 16 vCPUs (Intel Xeon).", "r²SCAN single point with band energies, 2 runs (16 atoms, 210 k-points): 14 s (bands at 205 k-points) and 23 s (bands at 600 k-points) on 16 vCPUs (Intel Xeon).", "r²SCAN single point with band energies, 2 runs (16 atoms, 210 k-points, bands at 20 k-points): 26 to 30 s each on 4 vCPUs (Intel Xeon).", "Together these used 35 vCPU-minutes."]}}